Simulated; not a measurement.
{"formula": "KCeCuTe4", "space_group": "P4/nmm", "property": "orbital make-up of the electronic states", "method": {"name": "r²SCAN+rVV10, with Löwdin's projections of the states", "program": "our DFT code", "known_error": "In our tests on 61 crystals, our DFT code and VASP agreed within 0.05 eV on a centre and 1 point on a share nine times in ten, but another choice of orbitals often changes a share by 10 to 60% of itself, and typically moves a centre by 0.1 eV, or by 0.3 for an early metal's d and 0.7 for a metal's p."}, "notes": ["Our DFT code projects the states on free atoms' orbitals, made orthogonal by Löwdin's method, and our own script averages over energy, so counts and shares are approximate.", "A shell's centre is the mean energy of the middle 80% of its filled states, over all its element's atoms, and its marks are the means around their 10% and 90% points. Its count includes its share of the bonds, so a formally empty shell has one too.", "Energies are from the Fermi level, and states are counted down to −12 eV, or −17 for K 3p, Ce 5d, Te 5s and Te 5p. A shell may have gaps between its marks, so its centre is a mean and needn't be a level. Weight in a distant band can pull a mark far out, and the centre too.", "Densities of states are of both spins, and are converged to about 5%, except beside narrow peaks and in dips. Those at the Fermi level are averaged over about 0.1 eV, so beside a steep edge they take in its tail.", "The empty d shell of K isn't projected on, though those of Ca, Sr and Ba are. So the other atoms' figures take in part of that weight, and can read up to about a fifth higher than they would beside one of those three.", "The rest of the states lies in shells that aren't named, such as most elements' outer s, or in no orbital, as between the atoms. Most metals' empty p shells aren't projected on, so their neighbours' counts and shares take in part of that weight.", "The d shell of Ce is wide enough to take in part of the neighbours' states, so its weight in the filled states and at the Fermi level can be too high.", "These states are calculated without spin–orbit coupling, which would split Ce 4f and Te 5p.", "The remaining notes are on the crystal's structure and ground state.", "r²SCAN leaves the 4f electron of trivalent Ce at the Fermi level, which can make an insulator a metal. A partly filled 4f shell has several states in r²SCAN, and a calculation can end in one that is up to 0.1 eV per atom above the lowest.", "r²SCAN+rVV10 can give a metal moments that are too large, or that the real one lacks, and can choose the wrong order."], "caution": "The crystal's structure or ground state is in some doubt; see the notes after the results.", "structure": {"origin_choice": 2, "cell": {"a": 4.425, "c": 21.108}, "sites": [["K", "2c", 0.25, 0.25, 0.1419], ["Ce", "2c", 0.25, 0.25, 0.5993], ["Cu", "2a", 0.75, 0.25, 0], ["Te", "2c", 0.25, 0.25, 0.4431], ["Te", "2c", 0.25, 0.25, 0.9299], ["Te", "4f", 0.75, 0.25, 0.2809]], "relaxed_in": "r²SCAN+rVV10", "starting_structure": "a calculated one from the Materials Project"}, "values": {"filled_shells": {"K 3p": {"electrons_per_atom": 6.0, "centre_eV": -14.38, "lower_mark_eV": -14.4, "upper_mark_eV": -14.3}, "Ce 5d": {"electrons_per_atom": 2.0, "centre_eV": null, "lower_mark_eV": null, "upper_mark_eV": -1.5}, "Ce 4f": {"electrons_per_atom": 1.2, "centre_eV": -0.52, "lower_mark_eV": -2.0, "upper_mark_eV": -0.1}, "Cu 3d": {"electrons_per_atom": 9.8, "centre_eV": -2.21, "lower_mark_eV": -3.3, "upper_mark_eV": -1.0}, "Te 5s": {"electrons_per_atom": 1.8, "centre_eV": -11.24, "lower_mark_eV": -12.7, "upper_mark_eV": -8.2}, "Te 5p": {"electrons_per_atom": 4.5, "centre_eV": -2.87, "lower_mark_eV": -4.9, "upper_mark_eV": -0.9}}, "states_at_the_fermi_level_per_eV_per_atom": 0.33, "mean_states_per_eV_per_atom_in_ranges_from_the_fermi_level": {"−1.5 to 0 eV": 0.63, "−0.3 to 0 eV": 0.63, "0 to 0.3 eV": 0.26, "0 to 1.5 eV": 0.8}, "shares_at_the_fermi_level_percent": {"Te 5p": 57, "Ce 4f": 19, "Cu 3d": 17, "Te 5s": 2, "Ce 5d": 1, "the rest": 4}, "states_at_the_fermi_level_per_eV_per_atom_of_its_element": {"Ce 5d": 0.034, "Ce 4f": 0.43, "Cu 3d": 0.4, "Te 5s": 0.013, "Te 5p": 0.33}}, "ground_state": {"method": "r²SCAN+rVV10", "program": "our DFT code", "energy_above_hull_meV_per_atom": 0, "magnetic_order": "ferromagnetic", "kind_of_order_is_decided_in_this_method": false}, "notes_on_the_results": {"notes": ["Part of Ce 5d lies far down, among the s bands, which pull its lower mark down to −10.0 eV, and can pull its centre too, which comes out at −3.34 eV, so neither is given as a value.", "Within 1.5 eV of the Fermi level the density of states, per eV and atom and averaged over about 0.1 eV, is highest (2.93) at the upper end of that range. Within 1.5 eV of the Fermi level it is lowest (0.23) at +0.40 eV.", "The remaining notes are on the crystal's structure and ground state.", "The magnetic order is undecided, since the lowest states are too close to rank with confidence."]}, "run_times": {"this_property": ["Our DFT code, r²SCAN+rVV10 single point with density of states, 2 runs (14 atoms, 900-point k-mesh for the density of states, spin-polarised): 76 s (192 k-points) and 2.8 min (432 k-points) on 16 vCPUs (AMD EPYC)."]}}